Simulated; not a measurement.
{"formula": "KNa3F4", "space_group": "Cmmm", "property": "effective masses", "method": {"name": "r²SCAN without spin–orbit coupling or phonons, as the bare bands' conductivity masses, averaged over each edge's carriers at 300 K", "program": "The DFT code and BoltzTraP2 26.3.1", "known_error": "We have no test on bands as narrow as its holes', whose masses depend strongly on the functional, and whose real carriers often hop as small polarons, while in our tests the electrons' masses of 12 semiconductors were 8% off HSE06's."}, "notes": ["A carrier's mass is the harmonic mean over directions.", "The distance to the next band is the least at one k-point, among the states within 0.1 eV of the edge.", "The remaining notes are on the crystal's structure and ground state.", "The gap of a halide in r²SCAN is typically 25 to 35% too narrow, by our tests."], "values": {"electron_mass_mₑ": 0.57, "electron_masses_by_direction_mₑ": {"along c": 0.57, "along b": 0.57, "along a": 0.58}, "electron_density_of_states_mass_mₑ": 0.57, "effective_density_of_conduction_states_at_300_K_per_cm3": 1.1e+19, "conduction_bottom_at": "Γ", "distance_to_the_next_conduction_band_eV": 3.22, "hole_mass_mₑ": 6.0, "hole_masses_by_direction_mₑ": {"along a": 2.7, "along c": 8.8, "along b": 46}, "hole_density_of_states_mass_mₑ": 9.0, "effective_density_of_valence_states_at_300_K_per_cm3": 6.8e+20, "valence_top_at": "Γ", "distance_to_the_next_valence_band_eV": 0.01}, "structure": {"cell": {"a": 6.826, "b": 9.613, "c": 3.376}, "sites": [["K", "2a", 0, 0, 0], ["Na", "2b", 0.5, 0, 0], ["Na", "4f", 0.25, 0.25, 0.5], ["F", "4h", 0.2742, 0, 0.5], ["F", "4i", 0, 0.2612, 0]], "relaxed_in": "r²SCAN", "starting_structure": "a calculated one from the Alexandria database"}, "ground_state": {"method": "r²SCAN", "program": "dft", "energy_above_hull_meV_per_atom": 47, "magnetic_order": "none"}, "run_times": {"this_property": ["r²SCAN single point with band energies, 2 runs (8 atoms, 105 k-points): 9 s (bands at 88 k-points) and 10 s (bands at 107 k-points) on 4 vCPUs (Intel Xeon).", "r²SCAN single point with band energies, 3 runs (8 atoms, 105 k-points): from 8 s (bands at 281 k-points) to 10 s (bands at 320 k-points) on 16 vCPUs (Intel Xeon), summing to 26 s.", "BoltzTraP2, band interpolation and Boltzmann transport (8 atoms, 10 bands, 448 irreducible k-points): 10 s on 4 vCPUs (Intel Xeon).", "Together these used 8.9 vCPU-minutes."]}}